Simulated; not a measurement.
{"material": "Ge/ZnSe on Si₀.₀₆₂₅Ge₀.₉₃₇₅(110)", "family": "junctions between semiconductors of different families", "design": {"substrate": "Si0.0625Ge0.9375", "face": "110", "first": "Ge", "second": "ZnSe"}, "junction": "Ge/ZnSe on Si₀.₀₆₂₅Ge₀.₉₃₇₅(110)", "substrate": "Si0.0625Ge0.9375", "face": "110", "method": "VASP. Each layer is strained to the substrate's lattice and relaxed in r²SCAN+rVV10. Its band edges are HSE06's, plus the shift that spin–orbit coupling gives the valence edge in r²SCAN. A superlattice of the two, relaxed in r²SCAN, lines them up. An alloy's conduction edge is the centre of its lowest unfolded valley.", "check_against_measurements": {"summary": "Against 14 measured junctions between families, the barrier for holes missed by 0.38 eV on average and by up to 0.75. Ten have germanium or its tin alloy as one side, six of them from one laboratory, and all ten steps came out too large in size. Only two join a III–V to a II–VI, and both came out about 0.2 eV too small. The other two, with silicon and copper chloride, came out 0.6 eV too small, and silicon-rich layers were left out of these rules after that was seen. Ten were measured on (001), where the offset depends on the interface's make-up, and all were calculated on (110). Barriers for electrons missed by 0.34 on average, their changes were no better than predicting none, and the gaps weren't scored.", "properties": {"barrier for holes": {"bar": "missed, with values 0.38 eV off on average against a bar of 0.34, though its error in a change is 0.17 where predicting no change has 0.49", "least_change_taken_as_resolved": "0.65 eV"}}, "failed": {"barrier for electrons": "an error in a change of 0.34 eV, against a bar of 0.17 and 0.33 for predicting no change"}}, "limits": "The atoms are at rest and the interfaces abrupt. Each layer is taken as coherent and uniform, whether or not it could be grown so. This method's gaps are mostly too small, by up to about 0.3 eV in cubic III–V compounds, 0.5 in cubic II–VI ones and 0.9 in ZnO, so it can close a narrow gap that is really open. Real interfaces between families mix and dope each other, which is left out.", "definition": "A barrier is the step in energy that a carrier meets in passing from the first layer into the second, as the mean of the superlattice's two interfaces. For electrons it is the second layer's conduction edge less the first's, and for holes the first layer's valence edge less the second's.", "barriers_eV": {"HSE06": {"electrons": 0.07, "holes": 1.591}, "HSE06 with spin–orbit coupling": {"electrons": 0.07, "holes": 1.563}}, "alignment_as_calculated": "of type I, with both carriers in the first layer, though its smaller barrier is near enough to zero for the method's error to change the type", "first_layer": {"material": "Ge", "cell": "four atoms", "unstrained_a_by_Vegards_law_A": 5.65, "mean_strain_in_plane_percent": -0.23, "strain_along_growth_axis_percent": 0.13, "mean_tensile_stress_in_plane_GPa": -0.5, "mean_bond_lengths_A": {"Ge–Ge": 2.444}, "band_gap_eV": {"HSE06": 0.794, "HSE06 with spin–orbit coupling": 0.698}, "HSE06_valleys_above_conduction_edge_eV": {"L": [0.04, 0.04, -0.0, -0.0], "Γ": [0.13], "Δ": [0.25, 0.25, 0.23], "X": [0.45, 0.45, 0.4]}, "r2SCAN_splitting_of_top_two_valence_bands_eV": 0.019, "structure_before_relaxing": {"cell_A": [[3.986, 0.0, 0.0], [0.0, 5.637, 0.0], [0.0, 0.0, 4.001]], "symbols": ["Ge", "Ge", "Ge", "Ge"], "positions_A": [[0.0, 0.0, 1.0], [0.0, 1.409, 3.001], [1.993, 2.818, 3.001], [1.993, 4.228, 1.0]]}, "structure_after_relaxing": {"cell_A": [[3.986, 0.0, 0.0], [0.0, 5.637, 0.0], [0.0, 0.0, 4.0]], "symbols": ["Ge", "Ge", "Ge", "Ge"], "positions_A": [[-0.0, 0.001, 1.0], [0.0, 1.408, 3.0], [1.993, 2.82, 3.0], [1.993, 4.227, 1.0]]}}, "second_layer": {"material": "ZnSe", "cell": "four atoms", "unstrained_a_by_Vegards_law_A": 5.647, "mean_strain_in_plane_percent": -0.18, "strain_along_growth_axis_percent": 0.11, "mean_tensile_stress_in_plane_GPa": -0.2, "mean_bond_lengths_A": {"Zn–Se": 2.443}, "band_gap_eV": {"HSE06": 2.455, "HSE06 with spin–orbit coupling": 2.331}, "HSE06_valleys_above_conduction_edge_eV": {"Γ": [-0.0], "L": [1.22, 1.22, 1.2, 1.2], "X": [1.37, 1.37, 1.36], "Δ": [1.49, 1.49, 1.48]}, "r2SCAN_splitting_of_top_two_valence_bands_eV": 0.007, "structure_before_relaxing": {"cell_A": [[3.986, 0.0, 0.0], [0.0, 5.637, 0.0], [0.0, 0.0, 3.997]], "symbols": ["Zn", "Se", "Zn", "Se"], "positions_A": [[0.0, 0.0, 0.999], [0.0, 1.409, 2.998], [1.993, 2.818, 2.998], [1.993, 4.228, 0.999]]}, "structure_after_relaxing": {"cell_A": [[3.986, 0.0, 0.0], [0.0, 5.637, 0.0], [0.0, 0.0, 3.997]], "symbols": ["Zn", "Se", "Zn", "Se"], "positions_A": [[0.0, 0.0, 0.999], [0.0, 1.409, 2.998], [1.993, 2.818, 2.998], [1.993, 4.228, 0.999]]}}, "superlattice_before_relaxing": {"cell_A": [[3.986, 0.0, 0.0], [0.0, 5.637, 0.0], [0.0, 0.0, 31.991]], "symbols": ["Ge", "Ge", "Ge", "Ge", "Ge", "Ge", "Ge", "Ge", "Ge", "Ge", "Ge", "Ge", "Ge", "Ge", "Ge", "Ge", "Zn", "Se", "Zn", "Se", "Zn", "Se", "Zn", "Se", "Zn", "Se", "Zn", "Se", "Zn", "Se", "Zn", "Se"], "positions_A": [[0.0, 0.001, 1.0], [0.0, 1.408, 3.0], [1.993, 2.82, 3.0], [1.993, 4.227, 1.0], [0.0, 0.001, 5.001], [0.0, 1.408, 7.001], [1.993, 2.82, 7.001], [1.993, 4.227, 5.001], [0.0, 0.001, 9.001], [0.0, 1.408, 11.001], [1.993, 2.82, 11.001], [1.993, 4.227, 9.001], [0.0, 0.001, 13.002], [0.0, 1.408, 15.002], [1.993, 2.82, 15.002], [1.993, 4.227, 13.002], [0.0, -0.0, 17.001], [0.0, 1.409, 19.0], [1.993, 2.818, 19.0], [1.993, 4.228, 17.001], [0.0, -0.0, 20.999], [0.0, 1.409, 22.997], [1.993, 2.818, 22.997], [1.993, 4.228, 20.999], [0.0, -0.0, 24.996], [0.0, 1.409, 26.995], [1.993, 2.818, 26.995], [1.993, 4.228, 24.996], [0.0, -0.0, 28.993], [0.0, 1.409, 30.992], [1.993, 2.818, 30.992], [1.993, 4.228, 28.993]]}, "superlattice_after_relaxing": {"cell_A": [[3.986, 0.0, 0.0], [0.0, 5.637, 0.0], [0.0, 0.0, 31.991]], "symbols": ["Ge", "Ge", "Ge", "Ge", "Ge", "Ge", "Ge", "Ge", "Ge", "Ge", "Ge", "Ge", "Ge", "Ge", "Ge", "Ge", "Zn", "Se", "Zn", "Se", "Zn", "Se", "Zn", "Se", "Zn", "Se", "Zn", "Se", "Zn", "Se", "Zn", "Se"], "positions_A": [[0.001, 0.03, 1.104], [0.001, 1.583, 2.999], [1.994, 2.993, 3.013], [1.994, 4.273, 0.94], [0.0, 0.154, 4.991], [0.0, 1.563, 6.991], [1.993, 2.974, 7.014], [1.993, 4.379, 5.018], [-0.0, 0.156, 8.988], [-0.0, 1.561, 10.984], [1.993, 2.972, 11.011], [1.993, 4.382, 9.011], [-0.001, 0.175, 12.989], [-0.001, 1.455, 15.062], [1.992, 2.849, 14.897], [1.992, 4.402, 13.003], [-0.001, -0.021, 16.939], [-0.001, 1.252, 19.039], [1.992, 2.651, 19.006], [1.992, 4.133, 17.027], [-0.001, -0.151, 21.027], [-0.0, 1.261, 23.014], [1.993, 2.671, 22.989], [1.992, 4.077, 20.992], [0.0, -0.149, 25.004], [0.001, 1.258, 27.001], [1.994, 2.667, 26.968], [1.993, 4.079, 24.981], [0.001, -0.168, 28.987], [0.001, 1.314, 30.965], [1.994, 2.797, 31.053], [1.994, 4.071, 28.955]]}, "run_times": ["r²SCAN+rVV10 relaxation of a strained layer in VASP, 2 runs (4 atoms): 57 to 129 s each on 16 vCPUs (AMD EPYC, Intel Xeon).", "r²SCAN and HSE06 levels of a strained layer in VASP, 2 runs (4 atoms): 113 to 336 s each on 16 vCPUs (AMD EPYC, Intel Xeon).", "r²SCAN levels of a strained layer, without and with spin–orbit coupling, in VASP, 2 runs (4 atoms): 47 to 48 s each on 16 vCPUs (AMD EPYC).", "r²SCAN relaxation of the superlattice in VASP (32 atoms): 1,409 s on 16 vCPUs (AMD EPYC)."]}